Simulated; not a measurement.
{"formula": "BaMgS2", "space_group": "P2_1/c", "property": "orbital make-up of the electronic states", "method": {"name": "r²SCAN+rVV10, with Löwdin's projections of the states", "program": "our DFT code", "known_error": "In our tests on 61 crystals, our DFT code and VASP agreed within 0.05 eV on a centre and 1 point on a share nine times in ten, but another choice of orbitals often changes a share by 10 to 60% of itself, and typically moves a centre by 0.1 eV, or by 0.3 for an early metal's d and 0.7 for a metal's p."}, "notes": ["Our DFT code projects the states on free atoms' orbitals, made orthogonal by Löwdin's method, and our own script averages over energy, so counts and shares are approximate.", "A shell's centre is the mean energy of the middle 80% of its filled states, over all its element's atoms, and its marks are the means around their 10% and 90% points. Its count includes its share of the bonds, so a formally empty shell has one too.", "Energies are from the valence-band top, and states are counted down to −17 eV. A shell may have gaps between its marks, so its centre is a mean and needn't be a level. Weight in a distant band can pull a mark far out, and the centre too.", "The shares of the highest filled and the lowest empty state are means over any states that are degenerate with them. Those within 0.3 eV can differ, since a flatter band nearby can outweigh that state.", "The rest of the states lies in shells that aren't named, such as most elements' outer s, or in no orbital, as between the atoms. Most metals' empty p shells aren't projected on, so their neighbours' counts and shares take in part of that weight.", "The empty d shell of Ba is projected on for the shares, and not for the counts.", "The d shell of Ba is wide enough to take in part of the neighbours' states, so its weight in the filled states can be too high.", "These states are calculated without spin–orbit coupling, which would split Ba 5p.", "The remaining notes are on the crystal's structure and ground state.", "The gap in r²SCAN+rVV10 is typically 20 to 30% too narrow, by our tests."], "structure": {"cell": {"a": 7.522, "b": 7.996, "c": 6.954, "beta": 104.21}, "sites": [["Ba", "4e", 0.1809, 0.0769, 0.3064], ["Mg", "4e", 0.3609, 0.6661, 0.3552], ["S", "4e", 0.1223, 0.7458, 0.529], ["S", "4e", 0.434, 0.119, 0.7594]], "relaxed_in": "r²SCAN+rVV10", "starting_structure": "a calculated one from the Alexandria database"}, "values": {"filled_shells": {"Ba 5p": {"electrons_per_atom": 6.0, "centre_eV": -12.19, "lower_mark_eV": -13.0, "upper_mark_eV": -11.0}, "S 3p": {"electrons_per_atom": 5.4, "centre_eV": -1.92, "lower_mark_eV": -3.5, "upper_mark_eV": -0.8}}, "shares_within_0.3_eV_of_the_valence_band_top_percent": {"S 3p": 93, "Ba 5d": 4, "the rest": 3}, "shares_within_0.3_eV_of_the_conduction_band_bottom_percent": {"Ba 5d": 77, "S 3p": 6, "the rest": 16}, "shares_of_the_highest_filled_state_percent": {"S 3p": 94, "Ba 5d": 3, "the rest": 3}, "shares_of_the_lowest_empty_state_percent": {"Ba 5d": 78, "S 3p": 7, "the rest": 15}}, "ground_state": {"method": "r²SCAN+rVV10", "program": "our DFT code", "energy_above_hull_meV_per_atom": 49, "magnetic_order": "none"}, "notes_on_the_results": {"notes": ["The highest energy at which Ba 5p holds most of the states is −11.85 eV, with no empty range between that and the next filled states.", "The remaining notes are on the crystal's structure and ground state.", "Another structure of this formula, one from OQMD in space group Pmmn, lies 31 meV per atom below the crystal."]}, "run_times": {"this_property": ["Our DFT code, r²SCAN+rVV10 single point with density of states, 2 runs (16 atoms, 4×4×4 k-mesh, 504-point k-mesh for the density of states): 32 to 35 s each on 16 vCPUs (AMD EPYC).", "Of these, the runs added for the analysis of the shells (methods run: r²SCAN+rVV10) used 8.5 vCPU-minutes.", "Of these, the runs added for the analysis of the band edges (methods run: r²SCAN+rVV10) used 9.3 vCPU-minutes.", "A calculation may also rest on runs that weren't added for it."]}}